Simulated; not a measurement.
{"title": "Selective deposition: Hf(NMe₂)₄ [tetrakis(dimethylamido)hafnium] on a layer of the inhibitor phenol on bare W(110)", "layer": {"each_molecule_binds_by": "phenol → C₆H₅O* + ½ H₂", "molecules_in_the_full_cell": 4, "molecules_per_nm2": 2.7, "note": "The layer is taken as given here, whether or not it would form and last at a process's temperature."}, "notation": "A star marks what is bound to the surface, and an inhibitor's group is written as its formula in square brackets.", "series": [{"series": "Selective deposition: Hf(NMe₂)₄ [tetrakis(dimethylamido)hafnium] on a layer of phenol on each surface", "what_changes": "the surface"}, {"series": "Selective deposition: each precursor on a layer of phenol on bare W(110)", "what_changes": "the precursor"}, {"series": "Selective deposition: Hf(NMe₂)₄ [tetrakis(dimethylamido)hafnium] on a layer of each inhibitor on bare W(110)", "what_changes": "the inhibitor"}], "method": {"slab": "The slab was cut from the bulk crystal, with 4 atomic layers. The lowest 2 are held at the bulk's places. Its pattern was then repeated in a wider cell. Learned potentials proposed the layer's packing. For this record DFT relaxed all but the 42 held atoms of the slab's 132 (W₈₄C₂₄H₂₀O₄), in a periodic cell of 12.94 by 12.94 Å at 118° (1.48 nm²) that is 30 Å high. Those atoms and that height are the full layer's.", "dft": "Plane-wave PAW DFT, with a cutoff of 540 eV (around which the plane waves fade out), a 2×2 mesh of k-points shifted from Γ by 0.5 and 0.5 of a step, Gaussian smearing of 0.2 eV and a dipole correction. Each gas is one molecule in a box, at the same cutoff. Structures were converged on r²SCAN+rVV10's own forces, to 0.05 eV/Å, or at worst 0.1, unless a doubt says otherwise, by our optimiser, in which a learned potential only chooses the next point. Each energy is then a single point with a search for lower electronic states, magnetic ones included. The values in optB88-vdW and rev-vdW-DF2 are such single points on r²SCAN+rVV10's structures, and not those methods' own minima or saddles.", "search": "The structures were proposed by the potential PET-MAD (PET-MAD-S 1.6, learned from r²SCAN without spin), with D3(BJ) added. For binding, the whole precursor was dropped on the layer from up to 32 starts, and the lowest were briefly annealed with the layer. A reaction's own start counts as bound too, unless the potential's way in to it has a hump that would hinder it. A lower start behind such a hump is noted, or listed as a reaction if it binds by over 1.8 eV. Each search's energies count from the lowest, in DFT, of a few forms of the layer alone, among them any lower one that it had itself made. These reactions were searched, unless a note says otherwise: the sort that is fastest on the clean face and up to two others, at the roomiest places that the layer leaves, and the likeliest of a few sorts of attack on the inhibitor. For each, the precursor was lowered into the layer from up to 32 starts, held with its bonds half made, and annealed. The lowest structures were climbed to saddles, or scanned along those bonds. Where the top was low, the precursor was also drawn back out by stages, to look for a higher point on its way in. DFT then converged the best path's top and its products, but didn't follow the path between them. A saddle has a negative curvature in DFT along the reacting bonds, and may have soft unstable motions besides. Where none was reached, the top is a structure that springs held, without the springs' energy, which can lie above or below the true saddle. Where the way in has a top too, the values are for the one whose free energy at 500 K is estimated to be higher, and each rate takes whichever is higher by its own method and temperature. A second learned potential also annealed some of the best structures, and its structure is used where DFT found that clearly lower. A lower pose or path, or another reaction altogether, may exist.", "states": "All of these are r²SCAN+rVV10's, unless a key names another method. An atom's number is its place in the cell, and a bonded neighbour is any atom within about 1.3 times the sum of the covalent radii, which at a saddle can be a mere contact. Energies count from the surface before the step, with any arriving gas far away. The dipole is the whole cell's, and is positive where its positive end is on top. The room above a site is the mean distance to the inhibitors' nearest heavy atom from points 1.5, 3 and 4.5 Å above it, each counted up to 6 Å. Positions are those of the precursor and the atoms that hold it, with the vacuum along +z.", "rates": "Rates are by transition-state theory, from each named method's energies on r²SCAN+rVV10's structures, with a value for each temperature. The spread is the range of the methods' logarithms. rev-vdW-DF2 and optB88-vdW are close kin, so their agreement shows little. Gases are ideal, with their translation, rigid rotation, symmetry number and spin. Estimated vibrations come from a rule of ours, which turns a gas's rigid motions into soft vibrations and is fitted to calculated ones, so their prefactors are only typical ones. On 919 calculated states, most of them outside that fit, it misses the free energy's thermal part by 12% on average (about 13-fold in a rate at 280 °C), and by far more with bulky ligands, so it's shifted to match a like calculated state where there is one. For a bulky precursor that is bonded or reacting on an insulator's layer, that shift instead comes from fits of ours to how tightly its structure is held, made on about 4,000 calculated states. With each face left out in turn, they miss those states' thermal part by 5% on average (about threefold in a rate at 250 °C). They're less sure in the most crowded states, and at a top that is no saddle. On a conductor's layer the same fits are used, and are less sure, since they were made on insulators. They're corrected there by half of their mean miss on the clean face, for that precursor or else for others. Every site is taken to cover 0.2 nm², to match the calculated one, to ignore its neighbours and to trap each molecule that strikes it while it's empty. Desorption follows from that by detailed balance. “At once” marks a constant over kT/h, about 10¹³ s⁻¹, where this theory fails and no spread is given. A reaction's rate is how fast an unreacted site is converted for good, if that were its only reaction. A product can fall back until its by-product leaves, or until a further step uses it up, which is assumed to take a second. Only the time that a site spends unreacted is counted, so a rate can exceed that step's. An H atom that splits off an arriving molecule on a metal is assumed not to return. The rate includes the wait for a molecule, so it can't exceed the collisions, and methods that all reach that limit may still differ on the barrier. Tunnelling, other conformers and a weakly bound molecule's free gliding are left out, so the spread isn't the whole error. These are single steps on an ideal face, and not rates of growth."}, "known_errors": ["This method's transition states missed our check against measurements: r²SCAN+rVV10 put 18 of 19, mostly of small molecules on silicon and metals, lower against the gas than experiments do, and was off by 0.38 eV on average (76% of their mean size, or 3.7 decades in a rate at 250 °C), and rev-vdW-DF2 by 0.30 eV (59%). A second check judged r²SCAN+rVV10's mean errors by pass marks that we fixed beforehand. Its measurements are mostly of small molecules, and its desorptions mostly of weakly bound ones, near 200 K. The 55 free-energy barriers to desorption from metals were 22% off, mostly too high, which passes, but is no better than guessing one value for all (rev-vdW-DF2 was 30% off, mostly too low, and misses). Without Au and Ag r²SCAN+rVV10's error is 32%, which would miss. The 31 on bare oxides and graphite were 18% off, which passes (rev-vdW-DF2 was 29% off, and misses). The 20 prefactors of desorption were 1.5 decades off, mostly too high, which only just passes, but is no better than guessing one value for all. The 16 free-energy barriers to a first reaction on metals were 26% off, mostly too low, which misses (rev-vdW-DF2 was 26% off, mostly too low, and misses). The 14 free-energy barriers to a layer's decomposition on metals were 51% off, mostly too high, which misses, and is no better than guessing one value for all (rev-vdW-DF2 was 50% off, and misses). The worst was four times too high, in a perfect layer that left its fragments no free site, and 3 more layers gave no value. The 10 chances that a precursor reacts at a collision were 4.2 decades off, too high in 8, which misses, and is no better than guessing one value for all (rev-vdW-DF2 was 4.0 decades off, too high in 8, and misses). About half of those references are our estimates from the dose that saturates a face, whereas the calculation is for its best site. The 12 chances that H₂ or CH₄ reacts at a collision with a metal were 1.6 decades off, too high in 12, which passes (rev-vdW-DF2 was 1.0 decades off, too high in 10, and passes). The 43 full layers' densities were 27% off, which misses. On metals the outcome was right for 42 of 43 molecules that react on heating, and 18 of 27 that leave whole, which misses. Another 5 of its slowest cases hadn't ended. No rate was checked for a precursor of Mo, Ru or Hf, on a native oxide, or for any precursor on a layer.", "The layer is one packing in a small periodic cell, on an ideal slab, and a missing molecule repeats in every cell. A real layer has a range of gaps, and boundaries and dirt, and can spread aside to make room. A co-reactant can also change it, as by hydrolysing a silane's remaining ligands. So these numbers don't say whether a real film grows. No barrier in a layer has been checked against a measurement.", "Forty cases on layers were searched again, from another seed and with twice the effort. In r²SCAN+rVV10, 76 bound states moved by 0.06 eV on average (5% of the binding), and three were lower by 0.2 to 0.9 eV. 126 reactions' tops moved by 0.15 eV (13% of their mean distance from the gas's level): 12 were lower by 0.2 to 1.3 eV, and 14 higher by 0.2 to 1.0. So the fastest rate at 250 °C moved over a hundredfold on 17 of 75 faces. Both searches share their potentials and their rules for sites, and can miss the same path.", "Outside the rates, energies are electronic ones, extrapolated to no smearing, with no zero-point, thermal or entropy terms and no spin–orbit coupling. They hold for this slab and coverage, and the slab's size wasn't varied for this case.", "These are calculated steps on ideal slabs, and no forecast of whether or where a film grows, even where the methods agree. A rule that we built on such steps called 22 of 50 published cases of selective deposition rightly (44%), where always saying “no selectivity” gets 25."], "on_the_full_layer": {"the_layer_alone": {"room_above_the_roomiest_site_Å": 2.7, "work_function_eV": 3.66, "dipole_e_Å": 1.13}, "binding": {"value": {"quantity": "adsorption energy of the whole precursor, which is negative where it binds", "eV": {"r²SCAN+rVV10": -1.03, "optB88-vdW": -1.19, "rev-vdW-DF2": -0.85}, "agreement": "The slab's 3 methods with dispersion agree on the sign, and span 0.34 eV, or 33% of r²SCAN+rVV10's value."}, "held_by": "no bond or hydrogen bond, going by distances", "shortest_distances_Å": {"its Hf to an inhibitor's H": 3.11}, "height_of_its_Hf_above_the_undisturbed_layer's_highest_heavy_atom_Å": 1.3, "bader_charge_of_the_bound_molecule_e": 0.02}, "reactions": [{"sort": "scission of one of its C–H bonds", "equation": "Hf(NMe₂)₄ → C₈H₂₃HfN₄* + H*, by C–H scission", "outcome": "DFT converged a saddle, which in the learned potential leads from the whole precursor to the products. On the way in between the inhibitors, the potential found no hump that lay above both its own top of the reaction and a level 1.1 eV under the gas.", "doubts": ["Some of these results are doubtful; see the notes after them."], "values": [{"quantity": "energy of the saddle, from the layer and the gas apart", "eV": {"r²SCAN+rVV10": -0.08, "optB88-vdW": -0.31, "rev-vdW-DF2": 0.02}, "agreement": "The slab's 3 methods with dispersion lie on both sides of zero, and span 0.33 eV, about a value near zero."}, {"quantity": "barrier, from the bound precursor to the saddle", "eV": {"r²SCAN+rVV10": 0.95, "optB88-vdW": 0.87, "rev-vdW-DF2": 0.88}, "agreement": "The slab's 3 methods with dispersion span 0.08 eV, or 8% of r²SCAN+rVV10's value."}, {"quantity": "that top less the same reaction's on the clean face, each from its own reactants apart, in its own cell and at its own best site, which needn't be the same one", "eV": {"r²SCAN+rVV10": 3.54, "optB88-vdW": 2.61, "rev-vdW-DF2": 3.06}, "agreement": "The slab's 3 methods with dispersion agree on the sign, and span 0.93 eV, or 26% of r²SCAN+rVV10's value."}, {"quantity": "reaction energy with all the products on the surface, from the layer and the gas apart", "eV": {"r²SCAN+rVV10": -0.24, "optB88-vdW": -0.48, "rev-vdW-DF2": -0.14}, "agreement": "The slab's 3 methods with dispersion agree on the sign, and span 0.34 eV, or 142% of r²SCAN+rVV10's value."}], "states": [{"state": "the reaction's top", "energy_eV": -0.08, "lengths_Å": {"C163–H169": 1.78, "H169–W81": 1.97, "C163–W81": 3.24}, "height_of_its_Hf_above_the_undisturbed_layer's_highest_heavy_atom_Å": 0.9, "bonded_neighbours_Å": {"W81": "H169 1.97, 10 W at 2.68 to 3.18", "C163": "H168 1.08, H167 1.09, N162 1.34", "H169": "W81 1.97"}, "bader_charges_e": {"W81": 0.11, "C163": 0.52, "H169": -0.34}, "work_function_eV": 2.94, "dipole_e_Å": 1.73}, {"state": "the products on the surface", "energy_eV": -0.24, "lengths_Å": {"C163–H169": 2.59, "H169–W81": 1.91, "C163–W81": 3.59}, "height_of_its_Hf_above_the_undisturbed_layer's_highest_heavy_atom_Å": 1.2, "bonded_neighbours_Å": {"W81": "H169 1.91, 10 W at 2.65 to 3.17", "C163": "H167 1.08, H168 1.08, N162 1.31", "H169": "W81 1.91, W64 2.03, W82 2.06"}, "bader_charges_e": {"W81": 0.13, "C163": 0.59, "H169": -0.5}, "work_function_eV": 2.65, "dipole_e_Å": 1.96}], "positions_Å": {"the reaction's top": "W81 -0.18 2.72 12.64; Hf133 -0.54 5.25 18.10; C134 -0.89 8.45 17.96; N135 -0.13 7.22 18.03; C136 1.29 7.50 18.19; H137 -0.53 9.10 17.15; H138 -0.81 9.02 18.90; H139 -1.95 8.25 17.77; H140 1.49 8.05 19.12; H141 1.88 6.57 18.23; H142 1.69 8.08 17.36; C143 -2.94 3.29 18.16; N144 -2.46 4.64 18.01; C145 -3.55 5.60 18.00; H146 -2.13 2.56 18.08; H147 -3.66 3.04 17.37; H148 -3.45 3.13 19.13; H149 -3.19 6.62 17.84; H150 -4.26 5.38 17.20; H151 -4.11 5.59 18.95; C152 0.90 5.30 20.89; N153 0.23 4.57 19.84; C154 0.14 3.16 20.14; H155 0.92 6.37 20.67; H156 0.40 5.17 21.86; H157 1.94 4.96 21.02; H158 -0.32 2.60 19.32; H159 -0.45 2.96 21.05; H160 1.14 2.72 20.31; C161 2.06 3.86 17.19; N162 0.67 4.07 16.76; C163 0.22 3.23 15.82; H164 2.20 4.25 18.20; H165 2.77 4.37 16.53; H166 2.30 2.79 17.19; H167 -0.84 3.25 15.60; H168 0.72 2.28 15.71; H169 0.72 3.61 14.15"}, "notes_on_the_results": {"doubts": ["Its product has a HfC₈H₂₃N₄ with no bond to the face or the layer. Whether that would stay wasn't calculated."]}}, {"sort": "scission of its Hf–NMe₂ bond", "equation": "Hf(NMe₂)₄ → Hf(NMe₂)₃* + NMe₂*", "outcome": "DFT converged a saddle, which in the learned potential leads from the whole precursor to the products. On the way in between the inhibitors, the potential found no hump that lay above both its own top of the reaction and a level 1.1 eV under the gas.", "values": [{"quantity": "energy of the saddle, from the layer and the gas apart", "eV": {"r²SCAN+rVV10": 0.21, "optB88-vdW": 0.38, "rev-vdW-DF2": 0.61}, "agreement": "The slab's 3 methods with dispersion agree on the sign, and span 0.40 eV, or 190% of r²SCAN+rVV10's value."}, {"quantity": "barrier, from the bound precursor to the saddle", "eV": {"r²SCAN+rVV10": 1.23, "optB88-vdW": 1.57, "rev-vdW-DF2": 1.46}, "agreement": "The slab's 3 methods with dispersion span 0.34 eV, or 28% of r²SCAN+rVV10's value."}, {"quantity": "that top less the same reaction's on the clean face, each from its own reactants apart, in its own cell and at its own best site, which needn't be the same one", "eV": {"r²SCAN+rVV10": 3.79, "optB88-vdW": 3.34, "rev-vdW-DF2": 3.61}, "agreement": "The slab's 3 methods with dispersion agree on the sign, and span 0.45 eV, or 12% of r²SCAN+rVV10's value."}, {"quantity": "reaction energy with all the products on the surface, from the layer and the gas apart", "eV": {"r²SCAN+rVV10": -0.72, "optB88-vdW": -0.47, "rev-vdW-DF2": -0.29}, "agreement": "The slab's 3 methods with dispersion agree on the sign, and span 0.43 eV, or 60% of r²SCAN+rVV10's value."}], "states": [{"state": "the reaction's top", "energy_eV": 0.21, "lengths_Å": {"Hf133–N144": 2.86, "N144–W64": 2.33}, "height_of_its_Hf_above_the_undisturbed_layer's_highest_heavy_atom_Å": -0.3, "bonded_neighbours_Å": {"W64": "N144 2.33, 10 W at 2.67 to 3.33", "Hf133": "N153 2.04, N135 2.04, N162 2.06, O109 2.17, H116 2.34, C110 2.72, C111 2.82, C163 2.85", "N144": "C143 1.46, C145 1.48, W64 2.33"}, "bader_charges_e": {"W64": 0.37, "Hf133": 2.45, "N144": -1.17}, "work_function_eV": 3.33, "dipole_e_Å": 1.4}, {"state": "the products on the surface", "energy_eV": -0.72, "lengths_Å": {"Hf133–N144": 4.92, "N144–W64": 2.28}, "height_of_its_Hf_above_the_undisturbed_layer's_highest_heavy_atom_Å": 0.0, "bonded_neighbours_Å": {"W64": "N144 2.28, 10 W at 2.66 to 3.26", "Hf133": "N153 2.01, N162 2.02, N135 2.04, O109 2.13", "N144": "C143 1.45, C145 1.47, W81 2.24, W64 2.28"}, "bader_charges_e": {"W64": 0.33, "Hf133": 2.42, "N144": -1.18}, "work_function_eV": 2.99, "dipole_e_Å": 1.68}]}, {"sort": "an attack at the O that anchors the inhibitor, with a ligand going to the face's W", "equation": "[C₆H₅O]* + Hf(NMe₂)₄ → NMe₂* + [C₆H₅O]Hf(NMe₂)₃*", "outcome": "DFT converged a saddle. On the way in between the inhibitors, the potential found no hump that lay above both its own top of the reaction and a level 1.1 eV under the gas.", "doubts": ["Some of these results are doubtful; see the notes after them."], "values": [{"quantity": "energy of the saddle, from the layer and the gas apart", "eV": {"r²SCAN+rVV10": 0.28, "optB88-vdW": 0.24, "rev-vdW-DF2": 0.58}, "agreement": "The slab's 3 methods with dispersion agree on the sign, and span 0.34 eV, or 121% of r²SCAN+rVV10's value."}, {"quantity": "barrier, from the bound precursor to the saddle", "eV": {"r²SCAN+rVV10": 1.31, "optB88-vdW": 1.42, "rev-vdW-DF2": 1.44}, "agreement": "The slab's 3 methods with dispersion span 0.13 eV, or 10% of r²SCAN+rVV10's value."}, {"quantity": "reaction energy with all the products on the surface, from the layer and the gas apart", "eV": {"r²SCAN+rVV10": -0.46, "optB88-vdW": -0.48, "rev-vdW-DF2": -0.15}, "agreement": "The slab's 3 methods with dispersion agree on the sign, and span 0.33 eV, or 72% of r²SCAN+rVV10's value."}], "states": [{"state": "the reaction's top", "energy_eV": 0.28, "lengths_Å": {"Hf133–O85": 2.17, "Hf133–N135": 2.83, "N135–W72": 2.49}, "height_of_its_Hf_above_the_undisturbed_layer's_highest_heavy_atom_Å": -0.3, "bonded_neighbours_Å": {"W72": "N135 2.49, 10 W at 2.68 to 3.27", "O85": "C86 1.37, W73 2.15, Hf133 2.17", "Hf133": "N153 2.03, N162 2.04, N144 2.05, O85 2.17", "N135": "C136 1.44, C134 1.47, W72 2.49"}, "bader_charges_e": {"W72": 0.29, "O85": -1.25, "Hf133": 2.45, "N135": -1.16}, "work_function_eV": 3.42, "dipole_e_Å": 1.33}, {"state": "the products on the surface", "energy_eV": -0.46, "lengths_Å": {"Hf133–O85": 2.32, "Hf133–N135": 4.98, "N135–W72": 2.06}, "height_of_its_Hf_above_the_undisturbed_layer's_highest_heavy_atom_Å": -0.4, "bonded_neighbours_Å": {"W72": "N135 2.06, 10 W at 2.71 to 3.27", "O85": "C86 1.36, Hf133 2.32, W73 2.33", "Hf133": "N144 2.03, N153 2.04, N162 2.04, H92 2.29, O85 2.32, O109 2.48, C87 2.66, C86 2.77", "N135": "C136 1.43, C134 1.46, W72 2.06"}, "bader_charges_e": {"W72": 0.45, "O85": -1.23, "Hf133": 2.45, "N135": -1.15}, "work_function_eV": 3.46, "dipole_e_Å": 1.3}], "notes_on_the_results": {"doubts": ["Its saddle wasn't followed down to the reactants and the products."]}}], "rates": {"celsius": [150, 250, 350], "gas_pressure_Pa": 10, "log10_collisions_with_a_site_per_second": [4.1, 4.1, 4.0], "the_whole_molecule": {"vibrations": "estimated", "entropy_of_adsorption_J_per_mol_K_at_250_C_and_1_bar": -215, "desorption": {"log10_prefactor_per_second_at_250_C": 19.1, "arrhenius_activation_energy_eV_at_250_C": {"r²SCAN+rVV10": 0.91, "rev-vdW-DF2": 0.74, "optB88-vdW": 1.07}, "log10_rate_constant_per_second": {"r²SCAN+rVV10": [8.2, 10.3, 11.7], "rev-vdW-DF2": [10.3, 12.0, 13.1], "optB88-vdW": [6.3, 8.8, 10.4], "spread": [4.0, 3.2, 2.7]}}, "log10_share_of_sites_taken_if_it_did_not_react": {"r²SCAN+rVV10": [-4.1, -6.2, -7.6], "rev-vdW-DF2": [-6.1, -7.9, -9.0], "optB88-vdW": [-2.2, -4.7, -6.4], "spread": [3.9, 3.2, 2.6]}}, "reactions": [{"equation": "Hf(NMe₂)₄ → C₈H₂₃HfN₄* + H*, by C–H scission", "note": "By r²SCAN+rVV10 at 150 °C its H could return within a second, so its rate holds only if that H is carried off.", "vibrations": "estimated", "over_its_transition_state_from_the_bound_molecule": {"log10_prefactor_per_second_at_250_C": 11.0, "arrhenius_activation_energy_eV_at_250_C": {"r²SCAN+rVV10": 0.76, "rev-vdW-DF2": 0.69, "optB88-vdW": 0.69}, "log10_rate_constant_per_second": {"r²SCAN+rVV10": [1.9, 3.6, 4.8], "rev-vdW-DF2": [2.7, 4.3, 5.4], "optB88-vdW": [2.8, 4.3, 5.4], "spread": [0.9, 0.7, 0.6]}}, "log10_reverse_rate_constant_per_second": {"r²SCAN+rVV10": [10.2, 10.6, 10.9], "rev-vdW-DF2": [10.1, 10.5, 10.8], "optB88-vdW": [10.0, 10.5, 10.8], "spread": [0.2, 0.1, 0.1]}, "log10_chance_that_a_colliding_molecule_reacts_before_it_leaves": {"r²SCAN+rVV10": [-6.3, -6.7, -6.9], "rev-vdW-DF2": [-7.5, -7.7, -7.7], "optB88-vdW": [-3.5, -4.4, -5.0], "spread": [4.0, 3.3, 2.7]}, "log10_rate_per_site_per_second_if_it_were_the_only_reaction": {"r²SCAN+rVV10": [-2.2, -2.6, -2.9], "rev-vdW-DF2": [-3.4, -3.6, -3.7], "optB88-vdW": [0.6, -0.3, -1.0], "spread": [4.0, 3.3, 2.7]}}, {"equation": "Hf(NMe₂)₄ → Hf(NMe₂)₃* + NMe₂*", "note": "By r²SCAN+rVV10 at 250 °C its product mostly falls back, so its rate rests on the assumed further step, and would be higher if that is quicker.", "vibrations": "estimated", "over_its_transition_state_from_the_bound_molecule": {"log10_prefactor_per_second_at_250_C": 7.7, "log10_rate_constant_per_second": {"r²SCAN+rVV10": [-5.9, -3.3, -1.6], "rev-vdW-DF2": [-8.7, -5.5, -3.4], "optB88-vdW": [-9.9, -6.5, -4.2], "spread": [4.0, 3.2, 2.6]}}, "log10_rate_per_site_per_second_if_it_were_the_only_reaction": {"r²SCAN+rVV10": [-10.3, -11.8, -13.0], "rev-vdW-DF2": [-15.3, -16.0, -16.5], "optB88-vdW": [-13.1, -14.2, -15.1], "spread": [5.0, 4.2, 3.5]}}, {"equation": "[C₆H₅O]* + Hf(NMe₂)₄ → NMe₂* + [C₆H₅O]Hf(NMe₂)₃*, where the inhibitor's group is in square brackets", "note": "By r²SCAN+rVV10 at 150 °C its product mostly falls back, so its rate rests on the assumed further step, and would be higher if that is quicker.", "vibrations": "estimated", "over_its_transition_state_from_the_bound_molecule": {"log10_prefactor_per_second_at_250_C": 8.0, "log10_rate_constant_per_second": {"r²SCAN+rVV10": [-6.6, -3.8, -1.9], "rev-vdW-DF2": [-8.1, -5.0, -2.9], "optB88-vdW": [-7.9, -4.9, -2.8], "spread": [1.5, 1.2, 1.0]}}, "log10_rate_per_site_per_second_if_it_were_the_only_reaction": {"r²SCAN+rVV10": [-13.5, -14.7, -15.5], "rev-vdW-DF2": [-17.2, -17.7, -18.1], "optB88-vdW": [-13.3, -14.5, -15.4], "spread": [3.9, 3.2, 2.7]}}]}}, "on_the_layer_with_one_molecule_missing": {"the_layer_alone": {"room_above_the_roomiest_site_Å": 3.7, "work_function_eV": 3.87, "dipole_e_Å": 0.96}, "binding": {"doubts": ["Some of these results are doubtful; see the notes after them."], "value": {"quantity": "adsorption energy of the whole precursor, which is negative where it binds", "eV": {"r²SCAN+rVV10": -1.1, "optB88-vdW": -1.15, "rev-vdW-DF2": -0.87}, "agreement": "The slab's 3 methods with dispersion agree on the sign, and span 0.28 eV, or 25% of r²SCAN+rVV10's value."}, "held_by": "no bond or hydrogen bond, going by distances", "shortest_distances_Å": {"its H to the face's W": 2.89}, "height_of_its_Hf_above_the_undisturbed_layer's_highest_heavy_atom_Å": 3.3, "bader_charge_of_the_bound_molecule_e": -0.02, "notes": ["optB88-vdW's values are less sure, since the program warned of the bound precursor (density in vacuum).", "rev-vdW-DF2's values are less sure, since the program warned of the bound precursor (density in vacuum)."], "notes_on_the_results": {"doubts": ["The program warned of the electronic state or energy of the bound precursor (density in vacuum)."]}}, "reactions": [{"sort": "scission of one of its C–H bonds", "equation": "Hf(NMe₂)₄ → C₈H₂₃HfN₄* + H*, by C–H scission", "outcome": "DFT converged a saddle. On the way in between the inhibitors, the potential found no hump that lay above both its own top of the reaction and a level 1.1 eV under the gas.", "doubts": ["Some of these results are doubtful; see the notes after them."], "values": [{"quantity": "energy of the saddle, from the layer and the gas apart", "eV": {"r²SCAN+rVV10": -0.46, "optB88-vdW": -0.43, "rev-vdW-DF2": -0.23}, "agreement": "The slab's 3 methods with dispersion agree on the sign, and span 0.23 eV, or 50% of r²SCAN+rVV10's value."}, {"quantity": "barrier, from the bound precursor to the saddle", "eV": {"r²SCAN+rVV10": 0.65, "optB88-vdW": 0.72, "rev-vdW-DF2": 0.65}, "agreement": "The slab's 3 methods with dispersion span 0.07 eV, or 11% of r²SCAN+rVV10's value."}, {"quantity": "that top less the same reaction's on the clean face, each from its own reactants apart, in its own cell and at its own best site, which needn't be the same one", "eV": {"r²SCAN+rVV10": 3.16, "optB88-vdW": 2.5, "rev-vdW-DF2": 2.81}, "agreement": "The slab's 3 methods with dispersion agree on the sign, and span 0.66 eV, or 21% of r²SCAN+rVV10's value."}, {"quantity": "reaction energy with all the products on the surface, from the layer and the gas apart", "eV": {"r²SCAN+rVV10": -1.58, "optB88-vdW": -1.33, "rev-vdW-DF2": -1.21}, "agreement": "The slab's 3 methods with dispersion agree on the sign, and span 0.37 eV, or 23% of r²SCAN+rVV10's value."}], "notes": ["rev-vdW-DF2's values are less sure, since the program warned of the reaction's top (density in vacuum)."], "states": [{"state": "the reaction's top", "energy_eV": -0.46, "lengths_Å": {"C151–H157": 1.78, "H157–W81": 1.92, "C151–W81": 3.13}, "height_of_its_Hf_above_the_undisturbed_layer's_highest_heavy_atom_Å": 2.9, "bonded_neighbours_Å": {"W81": "H157 1.92, 10 W at 2.68 to 3.18", "C151": "H156 1.09, H155 1.09, N150 1.33", "H157": "W81 1.92, W82 2.08"}, "bader_charges_e": {"W81": 0.1, "C151": 0.54, "H157": -0.36}, "work_function_eV": 2.81, "dipole_e_Å": 1.83}, {"state": "the products on the surface", "energy_eV": -1.58, "lengths_Å": {"C151–H157": 2.7, "H157–W81": 1.93, "C151–W81": 2.28}, "height_of_its_Hf_above_the_undisturbed_layer's_highest_heavy_atom_Å": 2.7, "bonded_neighbours_Å": {"W81": "H157 1.93, C151 2.28, 10 W at 2.68 to 3.23", "C151": "H156 1.17, H155 1.17, N150 1.44, W81 2.28, W76 2.55, W80 2.63", "H157": "W64 1.90, W81 1.93, W84 2.01"}, "bader_charges_e": {"W81": 0.37, "C151": -0.04, "H157": -0.47}, "work_function_eV": 3.45, "dipole_e_Å": 1.3}], "positions_Å": {"the reaction's top": "W81 -0.23 2.73 12.65; W82 -0.38 5.44 12.62; Hf121 -1.08 1.81 17.81; C122 -3.84 0.52 16.89; N123 -3.05 1.56 17.51; C124 -3.87 2.70 17.91; H125 -4.21 0.84 15.90; H126 -4.71 0.26 17.50; H127 -3.24 -0.39 16.75; H128 -4.57 2.42 18.71; H129 -3.23 3.51 18.30; H130 -4.44 3.10 17.07; C131 1.07 -0.56 18.05; N132 0.03 0.19 17.39; C133 -0.43 -0.47 16.18; H134 1.40 -0.04 18.95; H135 1.94 -0.71 17.39; H136 0.71 -1.55 18.35; H137 -1.17 0.14 15.64; H138 0.39 -0.66 15.46; H139 -0.90 -1.44 16.39; C140 -1.63 2.63 20.85; N141 -0.77 2.38 19.71; C142 0.64 2.56 20.02; H143 -2.67 2.49 20.57; H144 -1.40 1.95 21.68; H145 -1.50 3.66 21.22; H146 1.26 2.40 19.13; H147 0.99 1.86 20.79; H148 0.85 3.58 20.38; C149 -0.48 4.85 17.31; N150 -0.37 3.52 16.71; C151 0.42 3.39 15.64; H152 0.11 5.58 16.75; H153 -0.12 4.83 18.34; H154 -1.52 5.19 17.31; H155 0.63 2.39 15.28; H156 1.19 4.14 15.45; H157 -0.25 3.98 14.10"}, "notes_on_the_results": {"doubts": ["Its saddle wasn't followed down to the reactants and the products."]}}], "not_searched": ["No further reaction was searched, since in the learned potential the precursor reacts freely with the face itself."], "rates": {"celsius": [150, 250, 350], "gas_pressure_Pa": 10, "log10_collisions_with_a_site_per_second": [4.1, 4.1, 4.0], "the_whole_molecule": {"vibrations": "estimated", "entropy_of_adsorption_J_per_mol_K_at_250_C_and_1_bar": -215, "desorption": {"log10_prefactor_per_second_at_250_C": 19.1, "arrhenius_activation_energy_eV_at_250_C": {"r²SCAN+rVV10": 0.99, "rev-vdW-DF2": 0.76, "optB88-vdW": 1.03}, "log10_rate_constant_per_second": {"r²SCAN+rVV10": [7.3, 9.6, 11.1], "rev-vdW-DF2": [10.0, 11.8, 12.9], "optB88-vdW": [6.8, 9.2, 10.7], "spread": [3.2, 2.6, 2.2]}}, "log10_share_of_sites_taken_if_it_did_not_react": {"r²SCAN+rVV10": [-3.1, -5.5, -7.0], "rev-vdW-DF2": [-5.9, -7.7, -8.9], "optB88-vdW": [-2.6, -5.1, -6.7], "spread": [3.3, 2.6, 2.2]}}, "reactions": [{"equation": "Hf(NMe₂)₄ → C₈H₂₃HfN₄* + H*, by C–H scission", "note": "By r²SCAN+rVV10 at 250 °C its H could return within a second, so its rate holds only if that H is carried off.", "vibrations": "estimated", "over_its_transition_state_from_the_bound_molecule": {"log10_prefactor_per_second_at_250_C": 11.6, "arrhenius_activation_energy_eV_at_250_C": {"r²SCAN+rVV10": 0.46, "rev-vdW-DF2": 0.46, "optB88-vdW": 0.53}, "log10_rate_constant_per_second": {"r²SCAN+rVV10": [6.1, 7.2, 7.9], "rev-vdW-DF2": [6.1, 7.2, 7.9], "optB88-vdW": [5.3, 6.5, 7.3], "spread": [0.8, 0.7, 0.6]}}, "log10_reverse_rate_constant_per_second": {"r²SCAN+rVV10": [-0.7, 2.0, 3.8], "rev-vdW-DF2": [1.0, 3.3, 4.9], "optB88-vdW": [1.9, 4.1, 5.5], "spread": [2.6, 2.1, 1.7]}, "log10_chance_that_a_colliding_molecule_reacts_before_it_leaves": {"r²SCAN+rVV10": [-1.2, -2.4, -3.2], "rev-vdW-DF2": [-3.9, -4.6, -5.1], "optB88-vdW": [-1.5, -2.7, -3.4], "spread": [2.7, 2.2, 1.9]}, "log10_rate_per_site_per_second": {"r²SCAN+rVV10": [3.0, 1.7, 0.9], "rev-vdW-DF2": [0.2, -0.5, -1.0], "optB88-vdW": [2.6, 1.4, 0.6], "spread": [2.8, 2.2, 1.9]}}]}}, "run_times": ["annealing of the layer with the learned potential PET-MAD and D3(BJ), 2 runs (120 to 132 atoms): 299 to 388 s each on 16 vCPUs (AMD EPYC, Intel Xeon).", "search for the precursor's poses on the layer with the learned potential PET-MAD and D3(BJ), 2 runs (157 to 169 atoms): 822 to 1,193 s each on 16 vCPUs (AMD EPYC).", "search for the precursor's reaction in the layer with the learned potential PET-MAD and D3(BJ), 4 runs (157 to 169 atoms): 2,908 to 4,143 s each on 16 vCPUs (AMD EPYC).", "r²SCAN+rVV10 relaxation of a molecule in the DFT code, with the learned potential PET-MAD choosing the steps (37 atoms): 101 s on 16 vCPUs (AMD EPYC).", "r²SCAN+rVV10 single point of a molecule in the DFT code, with a search for lower electronic states (37 atoms): 54 s on 16 vCPUs (AMD EPYC).", "r²SCAN+rVV10 relaxation, with the learned potential PET-MAD choosing the steps, 19 runs (120 to 169 atoms): 62 to 1,555 s each on 16 vCPUs (AMD EPYC, Intel Xeon).", "anneals by molecular dynamics, and relaxations with a learned potential, and not DFT, 10 runs (157 to 169 atoms): 67 to 241 s each on one shared H100.", "r²SCAN+rVV10 single point, with a search for lower electronic states, 12 runs (120 to 169 atoms): 979 to 6,539 s each on 16 vCPUs (AMD EPYC, Intel Xeon).", "r²SCAN+rVV10 search for a saddle in the DFT code, with the learned potential PET-MAD choosing the steps, 7 runs (157 to 169 atoms): 384 to 1,590 s each on 16 vCPUs (AMD EPYC, Intel Xeon).", "rev-vdW-DF2 single point, with a search for lower electronic states, 12 runs (120 to 169 atoms): 569 to 2,206 s each on 16 vCPUs (AMD EPYC, Intel Xeon).", "optB88-vdW single point, with a search for lower electronic states, 12 runs (120 to 169 atoms): 471 to 2,581 s each on 16 vCPUs (AMD EPYC, Intel Xeon).", "rev-vdW-DF2 single point of a molecule in the DFT code, with a search for lower electronic states (37 atoms): 31 s on 16 vCPUs (AMD EPYC).", "optB88-vdW single point of a molecule in the DFT code, with a search for lower electronic states (37 atoms): 23 s on 16 vCPUs (AMD EPYC)."]}